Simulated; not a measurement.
{"formula": "HfTiAs2", "space_group": "P-6m2", "property": "relaxed structure and formation energy", "method": {"name": "r²SCAN", "program": "dft", "known_error": "On compounds other than oxides and halides in our tests, it missed measured formation enthalpies by 0.06 eV per atom and volumes by 1.6% on average. Its competing phases and elements may have used any of our builds. Put on one zero, their energies agreed within 0.13 meV per atom in nine of ten, but about one magnetic run in fifty ended in another state."}, "notes": ["A learned potential took the relaxation's first steps, and DFT finished it. No distortion of lower symmetry was looked for, except any that an order of spins or orbitals brings, so the crystal may be unstable against one.", "The values with spin–orbit coupling rest on a further run, with no atom moved. All the others leave it out.", "The hull is built from a list of measured and predicted phases of these elements, in the same method. Most of those were relaxed by a learned potential and then loosely by DFT, which in a few left the potential's cell as it was.", "In our tests the cohesive energies of 22 transition metals missed by 0.4 eV per atom on average, and a compound carries its elements' errors in proportion.", "The states at the Fermi level are averaged over about 0.1 eV.", "A label such as As1 counts that element's sites, in the structure's order.", "The formation energy is relative to hcp Hf, ω-Ti (lower in r²SCAN than its usual form) and black As (not its usual form)."], "structure": {"cell": {"a": 3.723, "c": 12.353}, "sites": [["Hf", "2g", 0, 0, 0.3621], ["Ti", "2h", "1/3", "2/3", 0.1278], ["As", "1a", 0, 0, 0], ["As", "1d", "1/3", "2/3", 0.5], ["As", "2i", "2/3", "1/3", 0.2374]], "relaxed_in": "r²SCAN", "before_relaxation": {"source": "a calculated one from the Open Quantum Materials Database", "space_group": "P-6m2", "cell": {"a": 3.727, "c": 12.397}, "sites": [["Hf", "2g", 0, 0, 0.3615], ["Ti", "2h", "1/3", "2/3", 0.1275], ["As", "1a", 0, 0, 0], ["As", "1d", "1/3", "2/3", 0.5], ["As", "2i", "2/3", "1/3", 0.2361]]}}, "values": {"formation_energy_eV_per_atom": -1.102, "energy_above_hull_meV_per_atom": 3, "cohesive_energy_eV_per_atom": 5.3, "band_gap_eV": 0.0, "states_at_fermi_level_per_eV_per_atom": 0.39, "unenhanced_sommerfeld_coefficient_mJ_per_K2_per_mol_of_atoms": 0.93, "density_g_per_cm3": 8.43, "volume_Å3_per_atom": 18.53, "magnetic_order": "none", "formation_energy_with_spin_orbit_eV_per_atom": -1.103, "band_gap_with_spin_orbit_eV": 0.0, "states_at_fermi_level_with_spin_orbit_per_eV_per_atom": 0.39, "dimensions_of_bonding": 3, "is_polar": false, "nearest_neighbours_Å": {"Ti–As": 2.54, "Hf–As": 2.64}, "neighbours": {"Hf": "6 As (3 at 2.64 and 3 at 2.74 Å), 7 Hf (1 at 3.41 and 6 at 3.72 Å) and 3 Ti at 3.61 Å [HfAs₆ octahedron, angles 85 to 92°]", "Ti": "6 As (3 at 2.54 and 3 at 2.67 Å), 1 Ti at 3.16 Å and 3 Hf at 3.61 Å [TiAs₆ octahedron]", "As1": "6 Ti at 2.67 Å", "As2": "6 Hf at 2.74 Å", "As3": "3 Ti at 2.54 Å and 3 Hf at 2.64 Å"}, "lowest_mixture_of_other_formulas": [{"formula": "HfAs", "space_group": "P6_3/mmc", "share_of_atoms": 0.5, "formation_energy_eV_per_atom": -1.151, "structure_is_from": "the Materials Project"}, {"formula": "TiAs", "space_group": "P6_3/mmc", "share_of_atoms": 0.5, "formation_energy_eV_per_atom": -1.06, "structure_is_from": "the Materials Project"}], "energy_above_that_mixture_meV_per_atom": 3}, "notes_on_the_results": {"notes": ["Through its 6 As, Hf shares a face with 1 Hf, edges with 6 Hf and 3 Ti, and corners with 6 Hf (Hf–As–Hf 134°) and 3 Ti. Through its 6 As, Ti shares a face with 1 Ti, edges with 3 Hf and 6 Ti, and corners with 3 Hf and 6 Ti (Ti–As–Ti 132°).", "Another structure of this formula, one from OQMD in space group P6_3mc, lies 4 meV per atom below the crystal, which counts as a tie, and has nearly the same volume.", "No lower state came from starting with parallel or opposed spins."]}, "run_times": {"relaxation_and_ground_state": ["The learned potential PET-MAD, first guess at the structure, which DFT may not use (8 atoms): 13 s on 4 vCPUs (Intel Xeon).", "r²SCAN single point, 9 runs: from 12 s (8 atoms, 72 k-points, spin-polarised) to 47 s (16 atoms, 200 k-points, spin-polarised, light settings) on 4 vCPUs, summing to 3.0 min.", "r²SCAN single point, 2 runs (16 atoms, spin-polarised, light settings): 26 s (150 k-points) and 27 s (200 k-points) on 16 vCPUs (AMD EPYC).", "r²SCAN relaxation (8 atoms, 300 k-points, 5 steps): 19 s on 4 vCPUs (AMD EPYC).", "r²SCAN single point with band energies (8 atoms, 484 k-points, bands at 144 k-points): 34 s on 4 vCPUs (AMD EPYC).", "r²SCAN single point with density of states (8 atoms, 192 k-points, 1,536-point k-mesh for the density of states): 20 s on 4 vCPUs (AMD EPYC).", "r²SCAN+SOC single point with density of states (8 atoms, 192 k-points, 1,536-point k-mesh for the density of states): 22 s on 16 vCPUs (AMD EPYC).", "Together these used 38 vCPU-minutes."]}}